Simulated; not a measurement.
{"fragment": "Co(CO)2", "formula": "CoC2O2", "face": "CoSi(100)", "about": "Part of a network of reactions for the thermal atomic layer deposition of CoSi on itself. The slab was cut from the crystal at rev-vdW-DF2's lattice (a = 4.419 Å), and is 7.5 Å thick, with its lowest 50% of atoms held and Co and Si outermost. In rev-vdW-DF2 it had the lowest surface energy, by only 1 to 3%, of 29 endings of 6 low-index faces that aren't polar, each in its smallest cell, at chemical potentials midway between those of the film's equilibria with its two neighbouring solids. In rev-vdW-DF2's tests of this slab with Cl, CO and an adatom, a finer k-mesh than the energies' moved an energy of adsorption by up to 0.008 eV (0.5%), a wider cell (where the site was the same) by 0.005 eV (0.3%), and more held layers by 0.01 eV (0.7%), where the percentages are of those energies' mean size. The clean slab has no moment in rev-vdW-DF2, but r²SCAN+rVV10 has a magnetic state that is 20 meV an atom lower, which isn't used.", "method": "Plane-wave PAW DFT. rev-vdW-DF2 made the structures and vibrations, from starts that learned potentials proposed, and r²SCAN+rVV10, optB88-vdW and RPBE are single points on those structures. optB88-vdW is close kin to rev-vdW-DF2, so their agreement shows little, and RPBE has no dispersion, so it binds large fragments too weakly. A star marks what is adsorbed. Each fragment is alone in its cell on a clean face, where a film that grows is crowded and rough. Energies are electronic, with no zero-point energy unless they say so. The slab is Co48Si48, with its lowest 48 atoms held, in a cell of 1.17 nm² by 25 Å, with a dipole correction. Its k-mesh is 2×2 shifted for structures and 3×3 for energies, which are extrapolated from a Gaussian smearing of 0.2 eV. Each energy had a search for lower electronic states. rev-vdW-DF2's also tested for a magnet, and the other methods have spin only where it found one. Free molecules and solids were relaxed in rev-vdW-DF2 too, in cells and meshes of their own, and each method has one cutoff for them and the slab. Atoms count as bonded within 1.22 times the sum of their covalent radii plus 0.1 Å, and hollows of different stacking aren't told apart. Wavenumbers are with the slab held still, so by the reduced mass the stretch of a bond to one of its atoms is too low, by up to about half where that atom is much the lighter.", "search": "The learned potential PET-MAD relaxed 112 starts, which were made by docking it at random sites. It then tried 96 changes to the lowest. Another learned potential relaxed 144 more starts. DFT relaxed 5 of the proposed structures.", "known_errors": ["Against 9 binding energies of H, O and small molecules on Ru, Rh and Ir, derived from measurements, the mean absolute error was 0.33 eV (29% of the mean size) in rev-vdW-DF2, 0.49 (43%) in r²SCAN+rVV10, 0.33 (29%) in optB88-vdW and 0.29 (25%) in RPBE. In rev-vdW-DF2, all of them were too strong. RPBE's error is mostly that of NH₃ and two alkanes, which it binds too weakly or not at all. In rev-vdW-DF2, 7 differences between them of over 0.2 eV (0.61 on average) were 25% off, and 100% had the right sign. So rev-vdW-DF2 missed our pass mark (0.2 eV and 25%, with differences under 50% off and 85% right in sign). Trends between faces are barely tested. No measured case had a halogen, a precursor or a large ligand, or was on Mo or a compound.", "In all 26 whole reactions that were checked against tabulated enthalpies (of metal halides, carbonyls and RuO₄), all four methods put the way from the gaseous precursor to the film too far uphill, by a mean 1.6 to 1.9 eV a molecule (47% to 57% of the mean size). Their spread doesn't show this error, and how it's shared among the steps is unknown.", "A random 75 early fragments were searched again, about three times as hard and from another seed. In rev-vdW-DF2 that found a state over 0.1 eV lower (3% of a mean formation energy) in 6 of them, by at most 0.8 eV. The larger ones among them had had about 50 to 65 starts on PET-MAD, where later ones have 112."], "first_starts_that_became_something_else_on_PET-MAD": {"Co(CO)* + CO*": 1}, "formation_energy_eV": {"reaction": "Co(solid) + 2 CH4(g) + 2 H2O(g) → Co(CO)2* + 6 H2(g)", "rev-vdW-DF2": 2.27, "r²SCAN+rVV10": 2.95, "optB88-vdW": 2.09, "RPBE": 2.93, "range": "0.86 eV, 34% of their mean size (0.86 eV without RPBE)", "signs": "agree"}, "in_rev-vdW-DF2": {"bonded": "Co to 2 Co and 2 Si; C to 1 Co", "bonds_to_the_slab_Å": {"Co1–Si(s)": [2.2, 2.25], "Co1–Co(s)": [2.44, 2.77], "C4–Co(s)": [1.95]}, "own_bonds_Å": {"Co1–C2": 1.76, "C2–O3": 1.16, "Co1–C4": 1.84, "C4–O5": 1.18}, "bader_charge_e": -0.52, "bader_charges_e": {"Co1": 0.06, "C2": 0.88, "O3": -1.11, "C4": 0.73, "O5": -1.07}, "work_function_eV": {"clean": 4.79, "with_it": 5.4}, "d_band_centre_of_the_bonded_atoms_when_clean_eV": -1.2, "largest_move_of_a_slab_atom_Å": 0.19, "wavenumbers_cm-1": "43 56 57 114 172 185 210 298 405 428 434 497 530 1832 1988", "poses_and_their_eV_above_it_on_the_structures_mesh": [["Co to 2 Co and 2 Si; C to 1 Co", 0.0], ["Co to 3 Co and 2 Si; C to 1 Co", 0.05], ["Co to 3 Co and 2 Si; C to 1 Co (×2)", 0.05], ["Co to 2 Co and 2 Si; C to 1 Co", 0.1]], "structure_Å": "Co1 0.00 0.00 1.26; C2 -1.17 -0.02 2.59; O3 -1.95 0.02 3.43; C4 1.60 0.55 1.98; O5 2.24 0.84 2.92; Co(s) -1.75 0.13 -0.88; Si(s) 0.42 -0.84 -0.79; Si(s) -0.22 1.84 0.08; Co(s) 2.05 0.61 0.08"}, "run_times": ["a search for a fragment's poses with the learned potential PET-MAD (101 atoms): 1,404 s on 16 vCPUs (AMD EPYC).", "relaxations with a learned potential, and not DFT (101 atoms): 15 s on one shared H100.", "rev-vdW-DF2 relaxation of a slab, 6 runs (96 to 101 atoms): 26 to 435 s each on 16 vCPUs (AMD EPYC).", "rev-vdW-DF2 single point on a slab, with a search for lower electronic states, 4 runs (96 to 101 atoms): 18 to 717 s each on 16 vCPUs (AMD EPYC).", "r²SCAN+rVV10 single point on a slab, with a search for lower electronic states, 2 runs (96 to 101 atoms): 173 to 221 s each on 16 vCPUs (AMD EPYC).", "optB88-vdW single point on a slab, with a search for lower electronic states, 2 runs (96 to 101 atoms): 42 to 72 s each on 16 vCPUs (AMD EPYC).", "RPBE single point on a slab, with a search for lower electronic states, 2 runs (96 to 101 atoms): 36 to 61 s each on 16 vCPUs (AMD EPYC).", "rev-vdW-DF2 force constants of an adsorbate by finite differences in the DFT code (101 atoms): 773 s on 16 vCPUs (AMD EPYC)."]}